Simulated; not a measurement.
{"formula": "KTiCl4", "space_group": "C2/c", "property": "refractive index and optical absorption", "method": {"name": "r²SCAN+U+rVV10 by independent particles, moved to HSE06's gap, without excitons, local fields, phonons or spin–orbit coupling", "program": "dft", "known_error": "We have no test on magnets, and in our tests on 54 other crystals with direct gaps over 1.2 eV, it missed the refractive index measured below the gap by 3% on average."}, "notes": ["In a magnet one shift for all transitions is crude, and those within an ion's own shell, which colour many such crystals, are missing.", "The onsets share the error of HSE06's gap. In our tests on 44 magnetic insulators of 3d metals, HSE06 missed the measured gap, mostly an edge of absorption, by 0.7 eV on average, and was usually too wide.", "Coordinates of k are in the reciprocal axes of the conventional cell.", "The remaining notes are on the crystal's structure and ground state.", "In our tests on five chlorides and bromides, the gap in r²SCAN with a U was up to 1.5 eV too narrow.", "r²SCAN+U+rVV10 can choose the wrong magnetic order, or give one to a crystal that really has none.", "A U can give moments to a compound with one d electron that really has none, as it does the metal SrVO₃, and VO₂, whose ions really pair."], "caution": "Some of these results are doubtful; see the notes after them.", "values": {"refractive_index_at_long_wavelengths": 1.66, "electronic_permittivity": 2.77, "refractive_index_at_589_nm": 1.7, "refractive_index_at_589_nm_by_polarisation": {"at 49° from c": 1.66, "along b": 1.72, "at 27° from a": 1.72}, "birefringence_at_long_wavelengths": 0.048, "birefringence_at_589_nm": 0.059, "abbe_number": null, "onset_of_direct_absorption_at_1_per_μm_eV": 2.94, "onset_above_band_gap_eV": 0.38, "onset_of_direct_absorption_at_10_per_μm_eV": 4.71, "direct_absorption_at_589_nm_per_μm": 0, "efficiency_of_an_ideal_solar_cell_0.5_μm_thick_by_direct_absorption_percent": 3.1}, "structure": {"cell": {"a": 9.472, "b": 13.666, "c": 6.376, "beta": 112.29}, "sites": [["K", "4e", 0, 0.2278, 0.25], ["Ti", "4e", 0, 0.5689, 0.25], ["Cl", "8f", 0.1512, 0.4364, 0.1663], ["Cl", "8f", 0.1741, 0.3151, 0.7164]], "relaxed_in": "r²SCAN+U+rVV10 (U = 1.4 eV on Ti)", "starting_structure": "a calculated one from the Alexandria database"}, "ground_state": {"method": "r²SCAN+U+rVV10", "program": "dft", "energy_above_hull_meV_per_atom": 44, "magnetic_order": "ferromagnetic", "kind_of_order_is_decided_in_this_method": false}, "notes_on_the_results": {"notes": ["Every transition is moved up by 0.97 eV, which makes the least direct gap 2.64 eV, as in HSE06. The band gap in HSE06 is 2.56 eV, and without phonons nothing is absorbed between the two.", "The transition across r²SCAN+U+rVV10's least direct gap, at a point near k = (0, 0.4, 0), is forbidden or nearly so: its Kane energy 2|p|²/m is under 0.01 eV. The first transition at that point whose mean Kane energy is 1 eV or more lies 2.68 eV higher.", "Some polarisation reaches 1 per μm at 2.91 eV, but from 3.15 to 4.04 eV none does, and only at 4.52 eV do they all. The first polarisation lies at 24° from c and the last at 8° from c, 32° apart. In between, the strongest absorption falls back to 0.00 per μm, at 3.32 eV.", "Up to 10 eV, the mean ε₂, smoothed by 0.1 eV, has a peak of 2.5 at 7.0 eV.", "The mean index rises by 0.0354 from 656 to 486 nm, for an Abbe number of 19.8, which doesn't count, since the crystal absorbs at or near those wavelengths.", "Sunlight (AM1.5G) offers 5.5 mA/cm² above the band gap of 2.56 eV, of which a film 500 nm thick on a mirror, with no reflection at its front, absorbs 1.5 by direct transitions. With only the radiative loss of a perfect absorber with that gap, a film's efficiency would be 3.1%.", "A weaker band lies below the main absorption, and the onset at 1 per μm may be either's.", "The remaining notes are on the crystal's structure and ground state.", "The magnetic order is undecided, since the lowest states are too close to rank with confidence.", "The gap depends on the order: in r²SCAN+U+rVV10 and on the same k-points, another state, with opposed spins and no net moment, has a gap that is 0.05 eV wider."]}, "run_times": {"this_property": ["HSE06 single point with band energies (12 atoms, 24 k-points, bands at 4 k-points, spin-polarised): 31 s on 16 vCPUs (Intel Xeon).", "r²SCAN+U+rVV10 single point with independent-particle optics (12 atoms, 128 k-points, 127 bands, k·p interpolation between the k-points, spin-polarised): 70 s on 16 vCPUs (Intel Xeon).", "r²SCAN+U+rVV10 single point with independent-particle optics (12 atoms, 128 k-points, 1 k-point for the optics, 34 empty bands, spin-polarised): 24 s on 16 vCPUs (AMD EPYC).", "Together these used 33 vCPU-minutes."]}}